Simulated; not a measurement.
{"formula": "Zn(NO3)2", "space_group": "R-3", "property": "electric field gradients and quadrupole couplings", "method": {"name": "r²SCAN", "program": "dft", "known_error": "In our tests on 74 crystals, 83 quadrupole couplings of various elements lay typically 10% from the measured ones, and within 25% four times in five, though small ones can be far off."}, "notes": ["The gradients are for atoms at rest. Vzz is the tensor's principal value of largest size. A coupling is the size of eQVzz/h, for the isotope's tabulated quadrupole moment Q (Stone, IAEA, INDC(NDS)-0833, 2021). A site's number counts its element's sites in the structure's order.", "The remaining notes are on the crystal's structure and ground state.", "The gap in r²SCAN is typically 20 to 30% too narrow, by our tests."], "structure": {"cell": {"a": 10.478, "c": 12.803}, "sites": [["Zn", "3a", 0, 0, 0], ["Zn", "9e", 0.5, 0, 0], ["N", "6c", 0, 0, 0.335], ["N", "18f", 0.0447, 0.2748, 0.1171], ["O", "18f", 0.0085, 0.8854, 0.6649], ["O", "18f", 0.014, 0.6373, 0.6198], ["O", "18f", 0.0322, 0.6043, 0.1427], ["O", "18f", 0.0685, 0.1692, 0.1146]], "relaxed_in": "r²SCAN", "starting_structure": "a guess, made by putting other elements into another crystal's structure, and relaxing or resizing it with learned potentials"}, "values": {"sites": {"Zn1": {"Vzz_1e21_V_per_m2": -1.97, "asymmetry": 0.0, "isotope": "67Zn", "quadrupole_coupling_size_MHz": 5.8, "highest_NQR_line_MHz": 1.74}, "Zn2": {"Vzz_1e21_V_per_m2": 2.88, "asymmetry": 0.55, "isotope": "67Zn", "quadrupole_coupling_size_MHz": 8.48, "highest_NQR_line_MHz": 2.42}, "N1": {"Vzz_1e21_V_per_m2": -0.8, "asymmetry": 0.0, "Vzz_axis": "along c", "isotope": "14N", "quadrupole_coupling_size_MHz": 0.394, "highest_NQR_line_MHz": 0.296}, "N2": {"Vzz_1e21_V_per_m2": -0.92, "asymmetry": 0.26, "Vzz_axis": "at 83° to its shortest bond (to O)", "isotope": "14N", "quadrupole_coupling_size_MHz": 0.455, "highest_NQR_line_MHz": 0.37}, "O1": {"Vzz_1e21_V_per_m2": 21.6, "asymmetry": 0.63, "isotope": "17O", "quadrupole_coupling_size_MHz": 13.3, "highest_NQR_line_MHz": 3.75}, "O2": {"Vzz_1e21_V_per_m2": 21.6, "asymmetry": 0.72, "isotope": "17O", "quadrupole_coupling_size_MHz": 13.3, "highest_NQR_line_MHz": 3.7}, "O3": {"Vzz_1e21_V_per_m2": 21.8, "asymmetry": 0.64, "isotope": "17O", "quadrupole_coupling_size_MHz": 13.5, "highest_NQR_line_MHz": 3.78}, "O4": {"Vzz_1e21_V_per_m2": 21.6, "asymmetry": 0.62, "isotope": "17O", "quadrupole_coupling_size_MHz": 13.3, "highest_NQR_line_MHz": 3.76}}}, "ground_state": {"method": "r²SCAN", "program": "dft", "energy_above_hull_meV_per_atom": 0, "magnetic_order": "none"}, "notes_on_the_results": {"notes": ["By Löwdin's projections, N1's p orbital along the axis of Vzz holds 1.15 electrons, and the two across it 0.98 each on average; N2's p orbital along the axis of Vzz holds 1.15 electrons, and the two across it 0.98 each on average. These counts move charge from anions to cations, so they compare only between sites with like neighbours, and to about 0.03 electron. In our tests an imbalance of under 0.2 electron followed the gradient poorly."]}, "run_times": {"this_property": ["r²SCAN single point with electric field gradients (36 atoms, 108 k-points): 10 s on 16 vCPUs (AMD EPYC).", "r²SCAN single point (36 atoms, 108 k-points): 14 s on 16 vCPUs (AMD EPYC).", "Together these used 6.4 vCPU-minutes."]}}